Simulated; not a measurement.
{"formula": "YMg3Pd2", "space_group": "P6/mmm", "property": "relaxed structure and formation energy", "method": {"name": "r²SCAN", "program": "dft", "known_error": "On alloys and other crystals with few anions or none in our tests, it missed measured formation enthalpies by 0.05 eV per atom and volumes by 1.5% on average. Its competing phases and elements may have used any of our builds. Put on one zero, their energies agreed within 0.13 meV per atom in nine of ten, but about one magnetic run in fifty ended in another state."}, "notes": ["A learned potential took the relaxation's first steps, and DFT finished it. No distortion of lower symmetry was looked for, except any that an order of spins or orbitals brings, so the crystal may be unstable against one.", "The hull is built from a list of measured and predicted phases of these elements, in the same method. Most of those were relaxed by a learned potential and then loosely by DFT, which in a few left the potential's cell as it was.", "In our tests the cohesive energies of 22 transition metals missed by 0.4 eV per atom on average, and a compound carries its elements' errors in proportion.", "The states at the Fermi level are averaged over about 0.1 eV.", "The formation energy is relative to hcp Y (ferromagnetic in r²SCAN, unlike the real metal; the moments lower that metal by about 40 meV per Y atom), hcp Mg and fcc Pd (ferromagnetic in r²SCAN, unlike the real metal; the moments lower that metal by about 10 meV per Pd atom).", "Our list of phases has no other structure of this formula, so none was compared."], "values": {"formation_energy_eV_per_atom": -0.537, "energy_above_hull_meV_per_atom": 71, "cohesive_energy_eV_per_atom": 3.45, "band_gap_eV": 0.0, "states_at_fermi_level_per_eV_per_atom": 0.51, "unenhanced_sommerfeld_coefficient_mJ_per_K2_per_mol_of_atoms": 1.2, "density_g_per_cm3": 5.19, "volume_Å3_per_atom": 19.97, "magnetic_order": "none", "dimensions_of_bonding": 3, "is_polar": false, "nearest_neighbours_Å": {"Mg–Pd": 2.7, "Y–Pd": 3.27}, "neighbours": {"Y": "6 Pd at 3.27 Å and 12 Mg at 3.56 Å", "Mg": "4 Pd at 2.70 Å, 4 Mg at 2.83 Å and 4 Y at 3.56 Å [icosahedron]", "Pd": "6 Mg at 2.70 Å, 3 Y at 3.27 Å and 3 Pd at 3.27 Å"}, "lowest_mixture_of_other_formulas": [{"formula": "Mg2Pd", "space_group": "Fd-3m", "share_of_atoms": 0.5, "formation_energy_eV_per_atom": -0.528, "structure_is_from": "the Materials Project"}, {"formula": "YMgPd", "space_group": "P-62m", "share_of_atoms": 0.5, "formation_energy_eV_per_atom": -0.688, "structure_is_from": "the Materials Project"}], "energy_above_that_mixture_meV_per_atom": 71}, "structure": {"cell": {"a": 5.666, "c": 4.309}, "sites": [["Y", "1a", 0, 0, 0], ["Mg", "3g", 0.5, 0, 0.5], ["Pd", "2c", "1/3", "2/3", 0]], "relaxed_in": "r²SCAN", "before_relaxation": {"source": "a calculated one from the Alexandria database", "space_group": "P6/mmm", "cell": {"a": 5.664, "c": 4.38}, "sites": [["Y", "1a", 0, 0, 0], ["Mg", "3g", 0.5, 0, 0.5], ["Pd", "2c", "1/3", "2/3", 0]]}}, "notes_on_the_results": {"notes": ["No lower state came from starting with parallel or opposed spins."]}, "run_times": {"relaxation_and_ground_state": ["The learned potential PET-MAD, first guess at the structure, which DFT may not use (6 atoms): 13 s on 4 vCPUs (Intel Xeon).", "r²SCAN single point, 9 runs: from 4 s (6 atoms, 288 k-points, light settings) to 41 s (12 atoms, 144 k-points, spin-polarised, light settings) on 4 vCPUs (Intel Xeon), summing to 2.6 min.", "r²SCAN relaxation (6 atoms, 441 k-points, 6 steps): 15 s on 4 vCPUs (Intel Xeon).", "r²SCAN relaxation (6 atoms, 972 k-points, 4 steps): 17 s on 16 vCPUs (Intel Xeon).", "r²SCAN single point with band energies (6 atoms, 441 k-points, bands at 166 k-points): 15 s on 4 vCPUs (Intel Xeon).", "Together these used 18 vCPU-minutes."]}}